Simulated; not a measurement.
{"formula": "Ca5MnCl12", "space_group": "C2/m", "property": "Bader charges", "method": {"name": "r²SCAN+U+rVV10 (U = 1.7 eV on Mn), with Bader's analysis of the density", "program": "our DFT code", "known_error": "In our tests on over 100 crystals, our DFT code's and VASP's mean charges of an element differed by 0.01 e in the median, and by about 0.3 e at most, in perchlorates, where our DFT code's match a calculation with all the electrons."}, "notes": ["A Bader charge is not an oxidation state: in a salt it's usually smaller, and in an alloy it also counts how the atoms share the space.", "Our own script averages the atoms' charges, and gives any maximum of the density on a bond between two like atoms of a non-metal or metalloid to those atoms.", "The remaining notes are on the crystal's structure and ground state.", "In our tests on five chlorides and bromides, the gap in r²SCAN with a U was up to 1.5 eV too narrow.", "r²SCAN+U+rVV10 can choose the wrong magnetic order, or give one to a crystal that really has none."], "caution": "The crystal's structure or ground state is in some doubt; see the notes after the results.", "values": {"mean_charges_e": {"Ca": 1.59, "Mn": 1.46, "Cl": -0.79}, "mean_basin_volumes_Å3": {"Ca": 13.1, "Mn": 11.7, "Cl": 33.2}}, "structure": {"cell": {"a": 6.953, "b": 12.043, "c": 11.685, "beta": 101.45}, "sites": [["Ca", "2a", 0, 0, 0], ["Ca", "4g", 0, 0.3334, 0], ["Ca", "4h", 0, 0.1667, 0.5], ["Mn", "2d", 0, 0.5, 0.5], ["Cl", "4i", 0.2255, 0, 0.6193], ["Cl", "4i", 0.3742, 0, 0.1237], ["Cl", "8j", 0.197, 0.3428, 0.6192], ["Cl", "8j", 0.1246, 0.1669, 0.8743]], "relaxed_in": "r²SCAN+U+rVV10 (U = 1.7 eV on Mn)", "starting_structure": "a calculated one from the Alexandria database"}, "ground_state": {"method": "r²SCAN+U+rVV10", "program": "our DFT code", "energy_above_hull_meV_per_atom": 33, "magnetic_order": "ferromagnetic", "kind_of_order_is_decided_in_this_method": false}, "notes_on_the_results": {"notes": ["The remaining notes are on the crystal's structure and ground state.", "The magnetic order is undecided, since the lowest states are too close to rank with confidence."]}, "run_times": {"this_property": ["Our DFT code, r²SCAN+U+rVV10 single point with Bader charges (18 atoms, 96 k-points, spin-polarised): 60 s on 16 vCPUs (Intel Xeon)."]}}